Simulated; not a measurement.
{"property": "binding energies and charge levels of a defect pair", "host": "zinc-blende InP", "formula": "InP", "space_group": "F-43m", "defect": "an interstitial H next to an interstitial H", "symbol": "H_i–H_i", "method": "The defects' values and the gaps are calculated by DFT, and not measured. The main ones are the hybrid HSE06's, with r²SCAN's beside them where those were obtained. The program is the DFT code, a plane-wave PAW code, at 420 eV, with one mean-value k-point in each supercell. In every functional the cell is held at r²SCAN's lattice, and the host's sites and the distances between them are r²SCAN's. At each charge r²SCAN relaxed many starts in the small cell (sites, bonds made or broken, spins and random moves), and the best of those in the main cell. HSE06 then relaxed the best few at the charges that might be stable, with further starts where a carrier might settle on one atom. In the main cell the lowest states' energies add r²SCAN's change from that k-point to a 2×2×2 mesh. Charged cells have Kumagai and Oba's correction (Phys. Rev. B 89, 195205), by our own code, with the static permittivity. Band edges are the perfect crystal's in the same functional, a hybrid's from a coarse mesh plus r²SCAN's change to a fine one, and they aren't shifted to the measured gap. As a check of the size, r²SCAN's lowest structures were relaxed again in the large cell. There is no spin–orbit coupling, dispersion term or vibrational energy. Each run's spin is collinear and fixed. Open shells with no net spin were tried only on dangling bonds in a covalent crystal, or where some moments had turned over by themselves. Holes on separate anions were mostly tried only with parallel spins, so their net spin is undecided.", "known_error": "Against 60 measured levels of pairs, most of them in Si and none a deep one in an oxide, this method's HSE06 missed by 0.09 eV on average and by at most 0.42, so close levels or spins may be in the wrong order, and 14 of the 60 came out metastable or at or beyond a band's edge. Against 18 measured binding energies HSE06 missed by 0.21 eV on average and by at most 0.74, nearly always binding too strongly. Other functionals' values weren't checked against measurements. Levels in wide-gap oxides and nitrides are probably less sure, since they move with the share of exact exchange. The large cell moved about 95% of r²SCAN's levels and bindings by 0.09 eV or less, though it tends to move a layered host's further. Searching 61 defects again, with three times the random moves, found a lower state in HSE06 for 5 of them, by 0.2 to 0.5 eV, and at 7 of 183 stable charges.", "definitions": "The two parts are nearest neighbours of their kinds of site, and an interstitial lies beside its partner or on an atom beside it. A binding energy is the separate parts' energy less the pair's, so it's positive where they attract. At a fixed charge the parts share it in the cheapest way that their counted states allow, which may leave a hole (h⁺) or an electron (e⁻) to the crystal. At a given Fermi level each has its own stable charge, and electrons come and go at that level. A neutral defect is the lowest of its neutral state and its charged ones with their carriers given to the crystal, at the band's edge or self-trapped. Each charge has the lowest sites, shape and spin that were found for it, so a level may join states on unlike sites. Levels are thermodynamic. Stable charges, structures and unlabelled values are HSE06's. A level at or just beyond an edge is of a localised state, and may lie inside the real gap, above all where HSE06's is too narrow. Another functional's values are for the same charges, from its own valence band, and may lie outside its own gap. They're left out where no such state was obtained in it, or its lowest isn't counted. A state isn't counted if a carrier has over 30% of its weight spread on the far half of the atoms, so shallow, hydrogen-like levels are missing, and such a donor or acceptor shows as charged across the gap. Nor is one in which the host breaks down at an extreme charge, by joining its anions with more holes than the parts bring or by further atoms leaving their sites, though most that have a milder charge's shape do count, as do most pairs with v_O at +2. Such states weren't searched in full. A state's energy is its cell's less the perfect cell's, with its electrons exchanged at the valence band's top and no reservoir for its atoms. Its nearest atoms are in Å from its middle. An atom's moment is the spin in its share of the cell, which can be a neighbour's dangling bond's. A small v is a vacancy.", "notes_with_values_in_HSE06_unless_they_name_another_method": [], "band_gap_eV": {"HSE06": 1.35, "r2SCAN": 1.03}, "binding_energies": {"at_fixed_charge": [{"reaction": "H_i(+1) + H_i(+1) → H_i–H_i(+2)", "binding_eV": {"HSE06": -0.29, "r2SCAN": -0.28, "r2SCAN_in_the_large_cell": -0.28}}, {"reaction": "H_i(-1) + H_i(+1) → H_i–H_i(0)", "binding_eV": {"HSE06": 1.97, "r2SCAN": 1.96, "r2SCAN_in_the_large_cell": 1.95}}], "by_fermi_level_in_HSE06": [{"fermi_level": "the valence band's top", "reaction": "H_i(+1) + H_i(+1) → H_i–H_i(+2)", "binding_eV": {"HSE06": -0.29}}, {"fermi_level": "mid-gap", "reaction": "H_i(+1) + H_i(+1) + 2 e⁻ → H_i–H_i(0)", "binding_eV": {"HSE06": 0.67}}, {"fermi_level": "the conduction band's bottom", "reaction": "H_i(-1) + H_i(-1) → H_i–H_i(0) + 2 e⁻", "binding_eV": {"HSE06": 1.92}}], "between_neutral_defects_in_HSE06": {"binding_eV": {"HSE06": 2.02}, "with_their_carriers_in_the_crystal": ["H_i(+1)"]}}, "stable_charges_in_HSE06": [2, 0], "charge_transition_levels": [{"transition": "(+2/0)", "above_valence_band_eV": {"HSE06": 0.2, "r2SCAN": -0.09, "r2SCAN_in_the_large_cell": -0.08}, "below_conduction_band_in_HSE06_eV": 1.15}], "parts_alone": {"H_i": {"stable_charges_in_HSE06": [1, -1], "charge_transition_levels": [{"transition": "(+1/-1)", "above_valence_band_eV": {"HSE06": 1.33, "r2SCAN": 1.03, "r2SCAN_in_the_large_cell": 1.03}, "below_conduction_band_in_HSE06_eV": 0.03}], "levels_of_metastable_charges_between": [{"transition": "(0/-1)", "above_valence_band_eV": {"HSE06": 1.02, "r2SCAN": 0.75, "r2SCAN_in_the_large_cell": 0.75}, "below_conduction_band_in_HSE06_eV": 0.33}]}}, "states": [{"method": "HSE06, with r²SCAN's change to the finer mesh in its energy", "charge": 2, "stable_for_fermi_levels_eV": [0.0, 0.2], "net_spin_μB": 0, "structure": "One H lies between the sites, with 1 P at 1.42 Å. One H lies between the sites, with 1 P at 1.42 Å. Those two atoms are 3.37 Å apart. Of the host's other atoms, these have drawn apart: P–In from 2.56 to 3.57 Å and P–In from 2.56 to 3.58 Å.", "energy_eV": {"HSE06": -31.293}, "of_which_Kumagai_Oba_correction_eV": 0.372, "nearest_atoms": ["H 0.43 -0.77 -1.44", "H -0.43 0.77 1.44", "P -0.17 -1.79 -0.65", "P 0.29 1.62 2.32", "In -1.96 -0.39 0.41", "In 1.93 0.30 -2.67", "In 1.62 3.02 0.62", "In 1.63 -0.09 3.70", "In -1.53 -3.14 -2.40", "In -1.47 2.97 3.67", "P 0.05 1.46 -3.85", "In 1.62 -3.09 0.75", "P -2.97 1.47 -0.89", "P 3.09 1.47 -0.80"], "next_state_found": {"method": "HSE06", "higher_by_eV": {"HSE06": 0.12}, "net_spin_μB": 0, "structure": "One H lies between the sites, with 1 P at 1.42 Å. One H lies between the sites, with 1 P at 1.42 Å. Those two atoms are 2.32 Å apart. Of the host's other atoms, these have drawn apart: In–P from 2.56 to 3.39 Å and P–In from 2.56 to 3.65 Å."}}, {"method": "HSE06, with r²SCAN's change to the finer mesh in its energy", "charge": 0, "stable_for_fermi_levels_eV": [0.2, 1.35], "net_spin_μB": 0, "structure": "One H lies between the sites, with 1 H at 0.75 Å, 4 In at 2.43 to 2.88 Å and 1 P at 2.57 Å. One H lies between the sites, with 1 H at 0.75 Å, 4 In at 2.42 to 2.85 Å and 1 P at 2.57 Å. Those two atoms are 0.75 Å apart.", "energy_eV": {"HSE06": -30.896}, "of_which_Kumagai_Oba_correction_eV": 0, "nearest_atoms": ["H 0.37 0.02 -0.02", "H -0.37 -0.02 0.02", "In -1.50 -1.53 1.53", "In 1.50 -1.53 -1.51", "In 1.50 1.51 1.53", "In -1.50 1.51 -1.51", "P 2.94 -0.01 0.01", "P -2.94 -0.01 0.01", "P 0.00 -0.01 -2.96", "P 0.00 2.96 0.01", "P 0.00 -0.01 2.98", "P 0.00 -2.98 0.01"], "next_state_found": {"method": "HSE06, with r²SCAN's change to the finer mesh in its energy", "higher_by_eV": {"HSE06": 0.09}, "net_spin_μB": 0, "structure": "One H lies between the sites, with 1 H at 0.75 Å, 4 P at 2.49 to 2.95 Å and 3 In at 2.77 to 2.80 Å. One H lies between the sites, with 1 H at 0.75 Å and 1 P at 2.20 Å. Those two atoms are 0.75 Å apart."}}], "search": {"charges_tried": [-2, -1, 0, 1, 2, 3, 4], "r2SCAN_relaxations_in_the_small_cell": 428, "r2SCAN_relaxations_in_the_main_cell": 36, "HSE06_relaxations": 6}, "host_crystal": {"lattice": "relaxed in r²SCAN", "primitive_cell_Å": ["2.9536 -2.9536 0.0000", "-2.9536 0.0000 -2.9536", "2.9536 2.9536 0.0000"], "atoms_Å": ["In 0.0000 0.0000 0.0000", "P 1.4768 -1.4768 -1.4768"], "static_permittivity_in_r2SCAN_xx_yy_zz": [12.7, 12.7, 12.7], "supercells": {"small": {"atoms": 64, "nearest_image_Å": 11.8}, "main": {"atoms": 216, "nearest_image_Å": 17.7, "matrix": [[-3, -6, -3], [-3, 0, 3], [-3, 0, -3]], "k_point": [0.23, -0.23, -0.25]}, "large": {"atoms": 512, "nearest_image_Å": 23.6}}}, "run_times": ["search of many r²SCAN relaxations, four at a time, in the small cell, 9 runs (65 to 66 atoms): 829 to 2,238 s each on 16 vCPUs (AMD EPYC).", "r²SCAN relaxation, in the main cell, 37 runs: 4 to 18 s each on one H100.", "HSE06 band edges, in the primitive cell (2 atoms): 10 s on 32 vCPUs (AMD EPYC).", "r²SCAN band edges, in the primitive cell, 2 runs (2 atoms): 5 to 24 s each on 32 vCPUs (AMD EPYC).", "HSE06 relaxation, in the main cell, 7 runs: 12 to 15 s each on one H100.", "r²SCAN single point, in the main cell on 2×2×2 k-points, 16 runs: 8 to 16 s each on one H100.", "r²SCAN single point, in the main cell, 5 runs: 4 s each on one H100.", "r²SCAN relaxation, in the large cell, 3 runs: 12 to 17 s each on one H100."]}